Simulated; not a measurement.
{"formula": "Ag3SnP7", "space_group": "P2_1/m", "property": "surface energy and band edges", "of": {"face": "(0 1 0)", "termination": "half a plane of AgSnP, with Ag at 1.63 Å beneath it as cut"}, "method": {"name": "r²SCAN on a slab, with HSE06 for the band edges that are marked so", "program": "dft", "known_error": "In our tests on ten faces, ionisation energies were on average 0.4 eV off in HSE06 and 0.8 in r²SCAN, and up to 1.1 and 1.7 too low (MgO), and seven faces' affinities 0.3 and 0.4 eV off on average, and up to 0.9 and 1.2; the surface energy is untested."}, "notes": ["The band edges given are the crystal's own.", "Broken P–P bonds may be left dangling, and a face that rebonds can have a far lower energy and other band edges.", "The surface stress is rough: in our test on one face of a metal, it went from 0.8 to 1.9 N/m with the mesh and the thickness.", "The cut leaves half of one plane on each side, and a face that ends in a whole plane can have very different values.", "The cut breaks 2.5 Ag–P (2.52 Å), 2.5 Ag–Sn (2.86 Å), 2.5 P–P (2.20 Å) and 2.5 Sn–P (2.62 Å) bonds per nm², besides 2.5 Ag–Ag (2.93 Å) contacts, for the two new faces together.", "The slab is bare and stoichiometric. A learned potential (PET-OMat) chose its cut and starting positions, from which r²SCAN relaxed it, with its middle held. A reconstruction may have been missed.", "The values leave out spin–orbit coupling."], "caution": "Some of these results are doubtful; see the notes after them.", "structure": {"cell": {"a": 6.387, "b": 11.139, "c": 6.539, "beta": 108.28}, "sites": [["Ag", "2e", 0.0745, 0.25, 0.3252], ["Ag", "4f", 0.3084, 0.6033, 0.684], ["Sn", "2e", 0.6922, 0.25, 0.9569], ["P", "2e", 0.2695, 0.25, 0.7257], ["P", "4f", 0.1664, 0.081, 0.8412], ["P", "4f", 0.1958, 0.5901, 0.2833], ["P", "4f", 0.2788, 0.0888, 0.195]], "relaxed_in": "r²SCAN", "starting_structure": "a measured one from the Crystallography Open Database", "slab": {"atoms": 88, "thickness_A": 22.3, "surface_cell": {"a": 7.57, "b": 10.48, "gamma": 88.6}}}, "values": {"surface_energy_J_per_m2": 0.82, "ionisation_energy_eV": 4.7, "electron_affinity_eV": 3.99, "ionisation_energy_hse06_eV": 4.86, "electron_affinity_hse06_eV": 3.77, "work_function_eV": 4.68, "gap_at_face_eV": 0.0, "tensile_surface_stress_averaged_over_directions_N_per_m": 0.1, "outer_atoms_move_out_from_slab_middle_A": {"Sn": -0.42, "P": -0.1, "Ag": -0.37}}, "ground_state": {"method": "r²SCAN", "program": "dft", "energy_above_hull_meV_per_atom": 0, "magnetic_order": "none"}, "notes_on_the_results": {"notes": ["The face has states of its own at the Fermi level. Moments or a larger reconstruction could open a gap and lower the energy.", "HSE06 was run on a mesh that is coarse for a slab with no gap, so its band edges are less sure.", "Another cut of this face gives 0.8 J/m², as the mean of its two sides.", "The remaining notes are on the crystal's structure and ground state.", "At its size, the gap in r²SCAN is typically 20 to 40% too narrow, by our tests, and can be under half the real one."]}, "run_times": {"this_property": ["The learned potential PET-OMat, first guess at the structure, which DFT may not use (22 atoms): 8 s on 4 vCPUs (AMD EPYC).", "The learned potential PET-OMat, screening and relaxations of candidate slabs, 3 runs (at most 128 atoms): from 84 s (1 face) to 7.0 min (13 faces) on 16 vCPUs (AMD EPYC), summing to 9.8 min.", "r²SCAN relaxation in a fixed cell, 10 runs (cell with vacuum): from 28 s (22 atoms, 16 k-points, 14 steps) to 3.5 min (88 atoms, 20 k-points, 7 steps) on 16 vCPUs (AMD EPYC), summing to 11 min.", "r²SCAN single point, 18 runs: from 9 s (44 atoms, 6 k-points, cell with vacuum) to 4.3 min (88 atoms, 48 k-points, cell with vacuum) on 16 vCPUs (AMD EPYC), summing to 16 min.", "r²SCAN single point (22 atoms, 9 k-points, cell with vacuum): 24 s on 4 vCPUs (Intel Xeon).", "r²SCAN single point with band energies, 3 runs (cell with vacuum): from 46 s (44 atoms, 25 k-points, bands at 20 k-points) to 98 s (66 atoms, 45 k-points, bands at 14 k-points) on 16 vCPUs (AMD EPYC), summing to 3.3 min.", "r²SCAN single point with band energies, 2 runs (22 atoms, bands at 1 k-point): 21 s (40 k-points) and 24 s (48 k-points) on 4 vCPUs (AMD EPYC).", "HSE06 single point with band energies (22 atoms, 40 k-points, bands at 5 k-points): 37 s on 32 vCPUs (AMD EPYC).", "HSE06 single point, 4 runs (cell with vacuum): from 36 s (22 atoms, 9 k-points) to 3.5 min (44 atoms, 8 k-points) on 16 vCPUs (AMD EPYC), summing to 8.5 min.", "Together these used 13 vCPU-hours.", "These runs were for 4 cuts of its faces together."]}}